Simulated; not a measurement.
{"subject": "a clean grain boundary", "material": "Mo (bcc)", "boundary": "Σ73 (11 -3 4)[11-2] symmetric tilt boundary", "method": "Plane-wave PAW DFT in our DFT code, at 0 K, without vibrations or spin–orbit coupling. The cell is a periodic bicrystal of 96 atoms, with two equivalent boundaries about 13 Å apart. r²SCAN relaxed its atoms (to 0.01 eV/Å, from a shaken start in place of the program's test for saddles) and its third vector, with the other two held at r²SCAN's bulk lattice. The boundary's energy is the bicrystal's excess over the perfect crystal, on the same k-points in the plane. The work of separation is the energy to part one boundary into two faces in the same repeat, so it has no plastic work and no larger reconstruction. The faces are as the cut leaves them, and may keep part of the boundary. r²SCAN relaxed the faces on a coarser mesh, and their energy is on the bicrystal's. The values in PBEsol and RPBE are single points on r²SCAN's structures, scaled evenly to each method's own bulk volume. The bicrystal's mesh has 58 k-points, a Gaussian smearing of 0.15 eV is extrapolated to none, and the smooth cutoff's middle is 450 eV in r²SCAN, 450 eV in PBEsol and 450 eV in RPBE. The search for lower electronic states was on for these energies.", "search": "Potentials only proposed the structures. 794 trials, many with annealing, varied the grains' slide and the boundary's number of atoms, in repeats of up to 2 coincidence cells. Most ran on the learned potential NEP89, and the learned potential PET-MAD ranked the best. The first two searches, which were independent, ended on the same energy. r²SCAN relaxed 4 candidates, and this is the lowest that ended soundly, or the simplest within 0.003 J/m² plus 0.7% of it. The cut is the weakest that the potential found among 77 flat and wavy ones, with the two weakest compared in r²SCAN.", "lab_check": "This sort missed its lab check, of clean boundaries in metals. The median of three of our higher-energy boundaries stood for a polycrystal. The energies were measured hot, and ours are at 0 K. Works of separation are unchecked.", "our_tests": "These are of samples from all our crystals. Of 62 boundaries searched again, about three times as long and from other seeds, 4 fell by 3 to 5% in energy and no other by over 1%. In 30, grains 1.7 times as thick changed the energy by 1.3% on average (at most 6.5%), and the excess volume by 0.03 Å (10% of its mean). Relaxing 13 again, with no symmetry and the program's own tolerances and test for saddles, left 12 within 0.5%, while one grain of the other transformed. On six, VASP's r²SCAN was within 3% of our DFT code's in the work of separation, and in the energy within 4%, or 0.003 J/m² for a twin of 0.02.", "geometry": {"relation": "The upper grain is the lower one turned by 180° about the boundary's normal.", "disorientation_deg": 48.9, "lower_grain's_directions": {"x": "[11-2]", "y": "[1 13 7]"}, "r²SCAN_lattice_constants_A": [3.151, 3.151, 3.151], "in_series": ["symmetric tilt about [11-2], at 70.0° (the tilt angle, which is 0° on (1-10))"]}, "boundary_energy_J_m2": {"r²SCAN": 2.168, "PBEsol": 2.112, "RPBE": 1.93}, "work_of_separation_J_m2": {"r²SCAN": 4.52, "PBEsol": 4.82, "RPBE": 3.89}, "agreement": "The methods agree on the sign of the boundary's energy, and span 11% of r²SCAN's value. The methods agree on the sign of the work of separation, and span 21% of r²SCAN's value.", "r²SCAN_form": {"about": "A bond joins atoms within 3.8 Å. An atom is disturbed if its nearest shells, of twelve or more atoms, lie, as a root mean square, over a tenth of the shortest bond from their places in either grain. A hole's radius is the distance from its middle to the nearest nucleus. Counts are for one boundary.", "excess_volume_A3_per_A2": 0.26, "repeat_in_coincidence_cells": 1, "repeat's_area_A2": 60.0, "the_boundary's_plane_is": "a glide plane", "disturbed_atoms_per_nm2": 36.7, "net_bonds_missing_per_nm2": 13.3, "bonds_cut_in_separation_per_nm2": 58.4, "shortest_distances_A": {"bicrystal": {"Mo–Mo": 2.52}, "bulk": {"Mo–Mo": 2.73}}, "roomiest_hole's_radius_A": {"bicrystal": 2.23, "bulk": 1.76}}, "r²SCAN_sites": {"about": "The 12 most disturbed of the boundary's unlike sites, and then the bulk's.", "columns": ["element", "height_over_the_boundary_A", "in_each_repeat", "bonds", "shortest_bond_A", "mean_bond_A", "voronoi_volume_A3", "bader_charge_e"], "rows": [["Mo", 0.0, 2, 12, 2.52, 2.84, 15.3, -0.09], ["Mo", 1.26, 2, 12, 2.6, 2.81, 15.2, -0.11], ["Mo", 0.87, 2, 13, 2.58, 2.94, 16.5, -0.05], ["Mo", 0.14, 2, 13, 2.65, 2.98, 17.2, -0.04], ["Mo", 1.53, 2, 15, 2.67, 3.07, 18.6, 0.16], ["Mo", 1.31, 2, 14, 2.63, 2.94, 16.0, 0.0], ["Mo", 1.47, 2, 14, 2.64, 2.96, 16.6, 0.01], ["Mo", 2.51, 2, 13, 2.52, 2.87, 15.4, -0.03], ["Mo", 2.85, 2, 13, 2.65, 2.91, 16.2, -0.01], ["Mo", 2.07, 2, 14, 2.57, 3.0, 16.9, 0.06], ["Mo", 3.42, 2, 13, 2.61, 2.89, 15.8, -0.06], ["Mo", 2.65, 2, 14, 2.62, 2.91, 15.6, 0.02], ["Mo", "bulk", null, 14, 2.73, 2.91, 15.6, 0.0]]}, "r²SCAN_other_forms": [{"repeat_in_coincidence_cells": 1, "boundary_energy_J_m2": 2.218, "excess_volume_A3_per_A2": 0.29}, {"repeat_in_coincidence_cells": 2, "boundary_energy_J_m2": 2.227, "excess_volume_A3_per_A2": 0.26}], "r²SCAN_structure": {"about": "The relaxed bicrystal, in Cartesian Å. One boundary lies at z = 12.78, and the other at about 0.", "cell": [[7.718, 0.0, 0.0], [2.573, 7.771, 0.0], [0.0, 0.0, 25.561]], "atoms": ["Mo 3.28 6.06 0.00", "Mo 8.40 2.90 0.14", "Mo 3.17 3.49 0.87", "Mo 7.10 0.21 1.26", "Mo 5.81 4.46 1.31", "Mo 1.95 0.80 1.47", "Mo 8.35 5.25 1.53", "Mo 4.47 1.53 2.07", "Mo 3.21 5.86 2.51", "Mo 7.13 2.44 2.65", "Mo 5.81 6.61 2.85", "Mo 1.92 3.12 3.10", "Mo 8.35 7.37 3.42", "Mo 4.51 3.83 3.66", "Mo 0.67 0.37 3.96", "Mo 7.09 4.61 4.13", "Mo 3.20 1.08 4.41", "Mo 1.92 5.35 4.69", "Mo 5.78 1.85 4.95", "Mo 4.53 6.09 5.24", "Mo 8.37 2.59 5.49", "Mo 7.08 6.84 5.74", "Mo 3.21 3.32 5.98", "Mo 9.65 7.59 6.27", "Mo 5.79 4.07 6.51", "Mo 1.93 0.56 6.80", "Mo 8.35 4.82 7.04", "Mo 4.50 1.29 7.29", "Mo 3.19 5.56 7.54", "Mo 7.08 2.04 7.83", "Mo 5.80 6.31 8.09", "Mo 1.94 2.80 8.37", "Mo 8.34 7.04 8.65", "Mo 4.48 3.52 8.82", "Mo 0.63 0.06 9.12", "Mo 7.08 4.29 9.36", "Mo 3.23 0.77 9.68", "Mo 1.91 5.04 9.93", "Mo 5.73 1.45 10.13", "Mo 4.50 5.80 10.27", "Mo 8.40 2.36 10.71", "Mo 7.08 6.40 11.26", "Mo 3.19 3.08 11.31", "Mo 9.63 7.20 11.47", "Mo 5.76 3.67 11.52", "Mo 1.97 0.39 11.91", "Mo 4.46 0.98 12.64", "Mo 4.44 5.59 12.78", "Mo 7.01 1.71 12.78", "Mo 1.89 4.87 12.92", "Mo 7.12 4.28 13.65", "Mo 3.19 7.56 14.04", "Mo 4.48 3.31 14.09", "Mo 8.34 6.97 14.25", "Mo 1.94 2.52 14.31", "Mo 5.82 6.24 14.85", "Mo 7.08 1.91 15.29", "Mo 3.16 5.33 15.43", "Mo 4.48 1.16 15.63", "Mo 8.37 4.65 15.88", "Mo 1.94 0.40 16.21", "Mo 5.78 3.95 16.44", "Mo 9.62 7.40 16.74", "Mo 3.20 3.16 16.91", "Mo 7.09 6.69 17.19", "Mo 8.37 2.43 17.47", "Mo 4.51 5.92 17.73", "Mo 5.76 1.68 18.03", "Mo 1.92 5.18 18.27", "Mo 3.21 0.93 18.52", "Mo 7.08 4.45 18.76", "Mo 0.64 0.18 19.05", "Mo 4.50 3.70 19.29", "Mo 8.36 7.21 19.58", "Mo 1.94 2.95 19.82", "Mo 5.79 6.48 20.07", "Mo 7.10 2.21 20.32", "Mo 3.21 5.73 20.61", "Mo 4.49 1.46 20.87", "Mo 8.35 4.97 21.15", "Mo 1.95 0.73 21.43", "Mo 5.81 4.25 21.60", "Mo 9.66 7.71 21.90", "Mo 3.21 3.48 22.14", "Mo 7.06 7.01 22.46", "Mo 8.38 2.73 22.71", "Mo 4.56 6.32 22.91", "Mo 5.79 1.97 23.05", "Mo 1.90 5.41 23.49", "Mo 3.21 1.37 24.04", "Mo 7.10 4.69 24.09", "Mo 0.66 0.58 24.25", "Mo 4.53 4.10 24.30", "Mo 8.32 7.38 24.69", "Mo 5.83 6.79 25.42", "Mo 5.85 2.18 25.56"]}, "run_times": ["search for the boundary's low forms, on the learned potential NEP89 (in LAMMPS) and the learned potential PET-MAD, 2 runs: 360 to 482 s each on 16 vCPUs (AMD EPYC).", "r²SCAN relaxation of the bulk, in our DFT code (1 atoms): 12 s on 16 vCPUs (AMD EPYC).", "r²SCAN relaxation of one form of the boundary, with single points of it and of the perfect crystal, in our DFT code, 3 runs (96 atoms): 405 to 762 s each on 16 vCPUs (AMD EPYC).", "r²SCAN relaxation of one form of the boundary, with single points of it and of the perfect crystal, in our DFT code (192 atoms): 534 s on 32 vCPUs (AMD EPYC).", "r²SCAN single points of the bicrystal and the perfect crystal, in our DFT code, 2 runs (96 atoms): 1,723 to 2,426 s each on 16 vCPUs (AMD EPYC).", "search for the weakest cut, on the learned potential PET-MAD (96 atoms): 75 s on 16 vCPUs (AMD EPYC).", "r²SCAN relaxation and single point of the cleaved cell, in our DFT code, 2 runs (96 atoms): 1,116 to 1,709 s each on 32 vCPUs (AMD EPYC).", "PBEsol relaxation of the bulk, in our DFT code (1 atoms): 13 s on 16 vCPUs (AMD EPYC).", "PBEsol single points of the bicrystal and the perfect crystal, in our DFT code (96 atoms): 1,256 s on 16 vCPUs (AMD EPYC).", "PBEsol single point of the cleaved cell, in our DFT code (96 atoms): 530 s on 32 vCPUs (AMD EPYC).", "RPBE relaxation of the bulk, in our DFT code (1 atoms): 13 s on 16 vCPUs (AMD EPYC).", "RPBE single points of the bicrystal and the perfect crystal, in our DFT code (96 atoms): 1,213 s on 16 vCPUs (AMD EPYC).", "RPBE single point of the cleaved cell, in our DFT code (96 atoms): 470 s on 32 vCPUs (AMD EPYC).", "r²SCAN single points of the bicrystal and the perfect crystal, in our DFT code (192 atoms): 3,252 s on 32 vCPUs (AMD EPYC)."]}